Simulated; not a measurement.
{"formula": "MgCoBr4", "space_group": "C2/m", "property": "Bader charges", "method": {"name": "r²SCAN+U+rVV10 (U = 2.3 eV on Co), with Bader's analysis of the density", "program": "our DFT code", "known_error": "In our tests on over 100 crystals, our DFT code's and VASP's mean charges of an element differed by 0.01 e in the median, and by about 0.3 e at most, in perchlorates, where our DFT code's match a calculation with all the electrons."}, "notes": ["Sites are numbered by element in the order of the structure's list, and are given only where an element's atoms differ by 0.05 e or more.", "A Bader charge is not an oxidation state: in a salt it's usually smaller, and in an alloy it also counts how the atoms share the space.", "Our own script averages the atoms' charges, and gives any maximum of the density on a bond between two like atoms of a non-metal or metalloid to those atoms.", "The remaining notes are on the crystal's structure and ground state.", "In our tests on five chlorides and bromides, the gap in r²SCAN with a U was up to 1.5 eV too narrow.", "r²SCAN+U+rVV10 can choose the wrong magnetic order, or give one to a crystal that really has none."], "values": {"mean_charges_e": {"Mg": 1.71, "Co": 1.14, "Br": -0.71}, "charges_of_unlike_sites_e": {"Br1": -0.66, "Br2": -0.76}, "mean_basin_volumes_Å3": {"Mg": 5.8, "Co": 11.6, "Br": 34.1}}, "structure": {"cell": {"a": 12.6, "b": 3.785, "c": 6.555, "beta": 99.97}, "sites": [["Mg", "2a", 0, 0, 0], ["Co", "2d", 0, 0.5, 0.5], ["Br", "4i", 0.1172, 0, 0.3779], ["Br", "4i", 0.3804, 0, 0.1318]], "relaxed_in": "r²SCAN+U+rVV10 (U = 2.3 eV on Co)", "starting_structure": "a calculated one from the Alexandria database"}, "ground_state": {"method": "r²SCAN+U+rVV10", "program": "our DFT code", "energy_above_hull_meV_per_atom": 4, "magnetic_order": "antiferromagnetic"}, "run_times": {"this_property": ["Our DFT code, r²SCAN+U+rVV10 single point with Bader charges (12 atoms, 120 k-points, spin-polarised): 28 s on 16 vCPUs (Intel Xeon)."]}}